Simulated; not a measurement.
{"formula": "TiTa4W3", "space_group": "Pmmm", "property": "orbital make-up of the electronic states", "method": {"name": "r²SCAN, with Löwdin's projections of the states", "program": "our DFT code", "known_error": "In our tests on 61 crystals, our DFT code and VASP agreed within 0.05 eV on a centre and 1 point on a share nine times in ten, but another choice of orbitals often changes a share by 10 to 60% of itself, and typically moves a centre by 0.1 eV, or by 0.3 for an early metal's d and 0.7 for a metal's p."}, "notes": ["Our DFT code projects the states on free atoms' orbitals, made orthogonal by Löwdin's method, and our own script averages over energy, so counts and shares are approximate.", "A shell's centre is the mean energy of the middle 80% of its filled states, over all its element's atoms, and its marks are the means around their 10% and 90% points. Its count includes its share of the bonds, so a formally empty shell has one too.", "Energies are from the Fermi level, and states are counted down to −17 eV. A shell may have gaps between its marks, so its centre is a mean and needn't be a level. Weight in a distant band can pull a mark far out, and the centre too.", "Densities of states are of both spins, and are converged to about 5%, except beside narrow peaks and in dips. Those at the Fermi level are averaged over about 0.1 eV, so beside a steep edge they take in its tail.", "The rest of the states lies in shells that aren't named, such as most elements' outer s, or in no orbital, as between the atoms. Most metals' empty p shells aren't projected on, so their neighbours' counts and shares take in part of that weight.", "These states are calculated without spin–orbit coupling, which would split Ta 5d and W 5d."], "structure": {"cell": {"a": 3.232, "b": 4.577, "c": 9.171}, "sites": [["Ti", "1a", 0, 0, 0], ["Ta", "1f", 0.5, 0.5, 0], ["Ta", "1h", 0.5, 0.5, 0.5], ["Ta", "2s", 0.5, 0, 0.2563], ["W", "1c", 0, 0, 0.5], ["W", "2r", 0, 0.5, 0.2453]], "relaxed_in": "r²SCAN", "starting_structure": "a calculated one from the Alexandria database"}, "values": {"filled_shells": {"Ti 3d": {"electrons_per_atom": 2.8, "centre_eV": -1.35, "lower_mark_eV": -3.5, "upper_mark_eV": -0.2}, "Ta 5d": {"electrons_per_atom": 4.0, "centre_eV": -2.03, "lower_mark_eV": -4.1, "upper_mark_eV": -0.5}, "W 5d": {"electrons_per_atom": 5.0, "centre_eV": -2.03, "lower_mark_eV": -4.1, "upper_mark_eV": -0.5}}, "states_at_the_fermi_level_per_eV_per_atom": 0.84, "mean_states_per_eV_per_atom_in_ranges_from_the_fermi_level": {"−1.5 to 0 eV": 1.29, "−0.3 to 0 eV": 0.96, "0 to 0.3 eV": 0.83, "0 to 1.5 eV": 0.52}, "shares_at_the_fermi_level_percent": {"Ta 5d": 37, "W 5d": 25, "Ti 3d": 22, "the rest": 16}, "states_at_the_fermi_level_per_eV_per_atom_of_its_element": {"Ti 3d": 1.48, "Ta 5d": 0.63, "W 5d": 0.55}}, "ground_state": {"method": "r²SCAN", "program": "our DFT code", "energy_above_hull_meV_per_atom": 22, "magnetic_order": "none"}, "notes_on_the_results": {"notes": ["Within 1.5 eV of the Fermi level the density of states, per eV and atom and averaged over about 0.1 eV, is highest (1.71) at −0.75 eV. It stays above half of that from −2.23 to −0.03 eV, which reaches beyond those 1.5 eV. Within 1.5 eV of the Fermi level it is lowest (0.31) at +1.05 eV."]}, "run_times": {"this_property": ["Our DFT code, r²SCAN single point with density of states (8 atoms, 352 k-points, 1,960-point k-mesh for the density of states): 19 s on 16 vCPUs (AMD EPYC)."]}}